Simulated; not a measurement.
{"formula": "KAgF3", "space_group": "Pnma", "property": "Bader charges", "method": {"name": "r²SCAN, with Bader's analysis of the density", "program": "our DFT code", "known_error": "In our tests on over 100 crystals, our DFT code's and VASP's mean charges of an element differed by 0.01 e in the median, and by about 0.3 e at most, in perchlorates, where our DFT code's match a calculation with all the electrons."}, "notes": ["A Bader charge is not an oxidation state: in a salt it's usually smaller, and in an alloy it also counts how the atoms share the space.", "Our own script averages the atoms' charges, and gives any maximum of the density on a bond between two like atoms of a non-metal or metalloid to those atoms.", "The remaining notes are on the crystal's structure and ground state.", "r²SCAN can choose the wrong magnetic order, or give one to a crystal that really has none."], "caution": "The crystal's structure or ground state is in some doubt; see the notes after the results.", "structure": {"cell": {"a": 6.212, "b": 8.339, "c": 6.179}, "sites": [["K", "4c", 0.0402, 0.25, 0.4916], ["Ag", "4a", 0, 0, 0], ["F", "4c", 0.4783, 0.25, 0.5699], ["F", "8d", 0.2292, 0.5385, 0.6917]], "relaxed_in": "r²SCAN", "starting_structure": "a calculated one from the Materials Project"}, "values": {"mean_charges_e": {"K": 0.91, "Ag": 1.24, "F": -0.71}, "mean_basin_volumes_Å3": {"K": 19.5, "Ag": 14.8, "F": 15.2}}, "ground_state": {"method": "r²SCAN", "program": "our DFT code", "energy_above_hull_meV_per_atom": 0, "magnetic_order": "antiferromagnetic"}, "notes_on_the_results": {"notes": ["The remaining notes are on the crystal's structure and ground state.", "Against the structure on which the magnetic orders were first compared, the lowest one's relaxation strains the crystal by up to 2.6% and shifts atoms by up to 0.14 Å.", "Without a U, the gap in r²SCAN of a compound with moments on an open d shell can be several times too narrow."]}, "run_times": {"this_property": ["Our DFT code, r²SCAN single point with Bader charges (20 atoms, 280 k-points, spin-polarised): 46 s on 16 vCPUs (AMD EPYC)."]}}